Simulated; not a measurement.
{"formula": "AgNbO3", "space_group": "Pbcm", "property": "relaxed structure and formation energy", "method": {"name": "r²SCAN", "program": "dft", "known_error": "On oxides and halides in our tests, it missed measured formation enthalpies by 0.07 eV per atom and volumes by 1% on average. Its competing phases and elements may have used any of our builds. Put on one zero, their energies agreed within 0.13 meV per atom in nine of ten, but about one magnetic run in fifty ended in another state."}, "notes": ["A learned potential took the relaxation's first steps, and DFT finished it. No distortion of lower symmetry was looked for, except any that an order of spins or orbitals brings, so the crystal may be unstable against one.", "The hull is built from a list of measured and predicted phases of these elements, in the same method. Most of those were relaxed by a learned potential and then loosely by DFT, which in a few left the potential's cell as it was.", "In our tests the cohesive energies of 22 transition metals missed by 0.4 eV per atom on average, and a compound carries its elements' errors in proportion.", "A label such as Ag1 counts that element's sites, in the structure's order.", "The formation energy is relative to fcc Ag, bcc Nb and O₂ molecules.", "A real form can lie above another if it is made at high pressure or temperature. DFT can also misrank two forms, as r²SCAN puts rutile above anatase, and hcp Co above bcc.", "r²SCAN puts Cu's and Ag's filled d levels too high, so such a compound's gap is typically 0.8 to 1.5 eV too narrow, and can close."], "values": {"formation_energy_eV_per_atom": -2.08, "energy_above_hull_meV_per_atom": 15, "cohesive_energy_eV_per_atom": 5.64, "band_gap_eV": 2.09, "gap_is_direct": false, "least_direct_gap_eV": 2.13, "density_g_per_cm3": 6.75, "volume_Å3_per_atom": 12.24, "magnetic_order": "none", "dimensions_of_bonding": 3, "is_polar": false, "nearest_neighbours_Å": {"Nb–O": 1.87, "Ag–O": 2.41}, "neighbours": {"Ag1": "9 O (3 at 2.41 and 6 at 2.73 to 2.90 Å) [3 more O at 3.13 to 3.16 Å]", "Ag2": "8 O at 2.46 to 2.72 Å [2 more O at 3.04 to 3.13 Å]", "Nb": "6 O at 1.87 to 2.18 Å [NbO₆ octahedron, uneven bonds, angles 83 to 99°]", "O1": "2 Nb at 1.99 Å (159° apart) and 3 Ag (1 at 2.41 and 2 at 2.83 Å)", "O2": "2 Nb at 1.99 Å (157° apart) and 2 Ag at 2.56 Å", "O3 and O4": "2 Nb (1 at 1.87 to 1.88 and 1 at 2.16 to 2.18 Å) (151 to 164° apart) and 3 Ag at 2.41 to 2.90 Å"}, "shortest_distances_of_other_pairs_Å": {"Ag–Nb": 3.28, "Ag–Ag": 3.87, "Nb–Nb": 3.89}, "lowest_mixture_of_other_formulas": [{"formula": "Ag2Nb4O11", "space_group": "R3c", "share_of_atoms": 0.85, "formation_energy_eV_per_atom": -2.416, "structure_is_from": "the Materials Project"}, {"formula": "Ag2O", "space_group": "Pn-3m", "share_of_atoms": 0.15, "formation_energy_eV_per_atom": -0.148, "structure_is_from": "the Materials Project"}], "energy_above_that_mixture_meV_per_atom": -4}, "measured": ["Measured at 292 K: a = 5.546 Å, b = 5.603 Å and c = 15.636 Å (Fábry et al., Acta Crystallographica C, 2000; COD 1100916). The relaxed volume is 0.8% larger. In the measured cell, the relaxed fractional coordinates put every atom within 0.07 Å of its measured place.", "The measured optical gap is about 2.8 eV, at an unstated temperature, by optical absorption, on a polycrystal, taken here to be of the form with space group Pbcm (Luo et al., Nature Communications, 2020).", "Measured: band gap 2.8 eV (polycrystal, UV-vis absorption).", "Measured on AgNbO3 (phase not stated): density 6.8 g/cm³ (theoretical (X-ray) density).", "Measured on AgNbO3 (perovskite type): density 6.782 g/cm³ (X-ray cell volume).", "Measured: volume 12.15 Å³/atom (292 K, diffraction)."], "structure": {"cell": {"a": 5.575, "b": 5.639, "c": 15.579}, "sites": [["Ag", "4c", 0.2414, 0.25, 0], ["Ag", "4d", 0.2377, 0.2201, 0.25], ["Nb", "8e", 0.2565, 0.7182, 0.125], ["O", "4c", 0.8088, 0.25, 0], ["O", "4d", 0.3052, 0.7714, 0.25], ["O", "8e", 0.0415, 0.034, 0.6398], ["O", "8e", 0.461, 0.0413, 0.1102]], "relaxed_in": "r²SCAN", "before_relaxation": {"source": "a measured one from the Crystallography Open Database", "space_group": "Pbcm", "cell": {"a": 5.546, "b": 5.603, "c": 15.636}, "sites": [["Ag", "4c", 0.2445, 0.25, 0], ["Ag", "4d", 0.2423, 0.2274, 0.25], ["Nb", "8e", 0.2548, 0.7234, 0.125], ["O", "4c", 0.8043, 0.25, 0], ["O", "4d", 0.3022, 0.7664, 0.25], ["O", "8e", 0.0334, 0.0273, 0.6387], ["O", "8e", 0.4662, 0.0364, 0.1113]]}}, "notes_on_the_results": {"notes": ["Through its 9 O, Ag1 shares faces with 2 Nb, edges with 6 Ag and 6 Nb, and corners with 6 Ag. Through its 8 O, Ag2 shares faces with 2 Nb, edges with 4 Ag and 4 Nb, and corners with 6 Ag and 2 Nb. Through its 6 O, Nb shares faces with 2 Ag, edges with 5 Ag, and corners with 1 Ag and 6 Nb (Nb–O–Nb 151 to 164°).", "The crystal lies 15 meV per atom above another structure of this formula, one built by analogy in space group C2/m. That structure has a formation energy of −2.095 eV per atom and 14.3 Å³ per atom, and is listed with 20 atoms in its primitive cell. On its own mesh of k-points, that structure's gap is 2.1 eV in r²SCAN.", "The relaxed crystal is itself among the listed phases, one from the Materials Project, and the Materials Project or the COD lists a sample in its space group.", "No moments survive from a start with parallel spins.", "The band gap is indirect, from a point near k = (0.45, 0.15, 0) to a point near k = (0.5, 0.48, 0). The least direct gap lies at a point near k = (0.5, 0.47, 0). Here k is in the reciprocal axes of the conventional cell."]}, "run_times": {"relaxation_and_ground_state": ["The learned potential PET-MAD, first guess at the structure, which DFT may not use (40 atoms): 9 s on 4 vCPUs (AMD EPYC).", "r²SCAN single point (40 atoms, 18 k-points, spin-polarised): 35 s on 4 vCPUs (AMD EPYC).", "r²SCAN single point (40 atoms, 100 k-points): 14 s on 16 vCPUs (AMD EPYC).", "r²SCAN relaxation (40 atoms, 18 k-points, 7 steps): 12 s on 16 vCPUs (AMD EPYC).", "r²SCAN single point with band energies, 4 runs (40 atoms, 18 k-points): from 8 s (bands at 8 k-points) to 14 s (bands at 49 k-points) on 16 vCPUs (AMD EPYC), summing to 45 s.", "r²SCAN single point with band energies (40 atoms, 18 k-points, bands at 5 k-points): 31 s on 4 vCPUs (AMD EPYC).", "Together these used 24 vCPU-minutes."]}}